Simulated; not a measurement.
{"material": "amorphous Si₅₄B₂₇Zn₁₄Ca₅ oxide", "nominal_atomic_percent": {"B": 10.09, "Ca": 1.87, "O": 62.62, "Si": 20.19, "Zn": 5.23}, "how_its_cells_were_made": "The learned potential PET-MAD-S 1.6 cooled 6 melts of about 99 atoms (starting temperature 3800 to 4500 K) at 100 to 120 K/ps, with its pressure corrected to DFT's, to 45% of their starting temperature, and then to 300 K in a few ps. VASP, in r²SCAN+rVV10 without spin, then relaxed each glass's atoms and volume at 0 K. Springs kept the hot anions from pairing. So fast a quench leaves more disorder than a real glass has, and the composition may really crystallise or unmix.", "caution": "Some of these results are doubtful; see the notes after them.", "cell": "Number 3 of 6. One cell's values scatter about the glass's.", "atoms_in_the_cell": {"B": 10, "Ca": 2, "O": 62, "Si": 20, "Zn": 5}, "structure": {"method": "A learned potential's quench, last relaxed in r²SCAN+rVV10 by our DFT code.", "cubic_cell_side_angstrom": 11.196, "positions_angstrom": {"B": [[3.6, 2.65, 5.69], [6.53, 3.68, 4.87], [8.51, 2.75, 3.54], [2.19, 3.62, 10.09], [1.18, 3.41, 3.15], [0.72, 8.26, 3.06], [5.33, 6.69, 11.03], [9.73, 6.87, 10.13], [4.28, 2.01, 10.35], [7.89, 0.84, 6.84]], "Ca": [[1.98, 1.07, 0.95], [10.94, 1.07, 5.0]], "O": [[10.75, 7.31, 9.35], [7.56, 4.42, 0.12], [0.02, 9.39, 0.07], [8.33, 3.57, 2.42], [6.52, 10.97, 1.48], [7.62, 6.27, 6.88], [4.96, 1.58, 0.29], [9.99, 10.19, 8.16], [0.45, 5.46, 7.62], [6.43, 4.03, 6.2], [4.06, 8.78, 2.74], [4.51, 1.85, 5.34], [1.22, 2.19, 2.97], [1.46, 9.4, 2.99], [1.18, 4.67, 3.36], [5.32, 6.44, 2.6], [5.65, 4.28, 4.0], [2.32, 7.0, 10.49], [6.72, 8.57, 2.42], [5.7, 6.71, 5.17], [2.55, 6.35, 1.82], [5.17, 9.98, 5.27], [0.83, 3.24, 9.72], [7.08, 1.44, 7.75], [1.76, 9.95, 9.11], [8.87, 9.65, 1.29], [6.94, 4.5, 8.73], [2.73, 10.09, 0.78], [1.18, 7.22, 3.85], [0.05, 2.58, 6.74], [9.83, 10.06, 5.43], [10.39, 7.88, 6.8], [4.45, 5.65, 11.14], [0.07, 0.98, 10.77], [7.49, 2.8, 4.5], [6.6, 0.17, 10.03], [10.75, 8.12, 2.38], [3.43, 9.2, 7.05], [0.92, 9.9, 6.59], [7.78, 8.4, 5.33], [9.93, 3.19, 0.26], [7.99, 10.47, 3.63], [5.05, 7.88, 0.47], [2.98, 2.39, 10.53], [9.59, 2.01, 3.71], [9.73, 2.34, 8.98], [5.19, 10.79, 7.89], [1.58, 7.66, 7.8], [6.47, 6.58, 10.32], [9.52, 7.35, 0.19], [8.91, 5.91, 9.6], [7.5, 10.89, 6.22], [9.1, 1.39, 6.57], [3.22, 0.13, 2.96], [4.85, 1.9, 9.11], [2.13, 4.45, 0.1], [8.96, 4.01, 7.06], [2.75, 4.25, 8.91], [5.92, 8.34, 7.19], [3.42, 5.74, 4.25], [7.67, 1.86, 0.52], [2.65, 3.41, 5.97]], "Si": [[7.46, 5.33, 10.01], [8.42, 3.26, 0.85], [7.55, 9.92, 2.18], [2.86, 5.85, 0.31], [6.45, 0.86, 0.29], [5.28, 7.96, 2.07], [2.91, 9.86, 2.36], [10.52, 9.51, 6.83], [9.78, 2.65, 7.39], [5.93, 0.76, 8.67], [10.74, 2.42, 10.26], [8.21, 9.93, 5.12], [4.98, 9.62, 6.8], [7.5, 4.68, 7.22], [6.76, 7.43, 6.15], [0.04, 6.96, 7.82], [2.14, 6.04, 3.34], [5.04, 5.78, 4.04], [10.11, 8.66, 0.97], [1.98, 9.27, 7.68]], "Zn": [[1.4, 3.72, 7.51], [11.02, 10.59, 9.7], [2.28, 6.05, 8.77], [1.89, 8.87, 10.76], [4.4, 0.19, 4.39]]}}, "density": {"method": "The volume that VASP's r²SCAN+rVV10 gave after the learned potential's quench.", "known_error": "It was 4% from the measured density (root mean square) in 45 oxide glasses and dense films.", "g_per_cm3": 2.45}, "thermal_conductivity": {"method": "Calculated by the harmonic theory of Allen and Feldman, in r²SCAN+rVV10 without spin, by our plane-wave PAW DFT code. That relaxed the cell's atoms again at its volume, to 0.003 eV/Å, and found its force constants by perturbation theory, at 500 eV and Γ. They were interpolated to 4×4×4 wavevectors, with the long-ranged forces of the Born charges. A mode's diffusivity sums its couplings to the others by the heat flux, and we gave that sum's delta function a Gaussian's standard deviation of 1.5 meV, which is four spacings of the lower half of the modes. The modes have Bose–Einstein statistics, and the structure is frozen at every temperature. Anharmonicity, the long free paths of sound waves, any electrons' heat and a film's interfaces are left out.", "known_error": "It usually reads low, and it failed its check on films. For about 55 bulk oxide glasses at room temperature, it gave a median 0.8 of the measured value, and 0.65 to 1.1 for eight in ten. About a quarter of those were measured as diffusivities, which we multiplied by our own heat capacities. For 19 oxide and nitride films the median was 0.8 too, but that range was 0.5 to 1.6, and it predicted the changes between one laboratory's films no better than assuming none. In–Zn and In–Ga–Zn oxides read 0.45 to 0.75, and no oxide of Hf or Zr could be checked. Other temperatures are nearly unchecked, and the cold values can be much lower still, as Si₃N₄'s was at 100 K.", "at_300_k_w_per_m_k": 0.699, "along_x_y_and_z_at_300_k_w_per_m_k": [0.792, 0.673, 0.632], "by_temperature_w_per_m_k": {"100 K": 0.376, "150 K": 0.501, "200 K": 0.588, "250 K": 0.651, "300 K": 0.699, "400 K": 0.765, "500 K": 0.806, "600 K": 0.834}}, "dielectric_response": {"method": "Perturbation theory in r²SCAN+rVV10 by our DFT code, on a shifted 2×2×2 mesh, with the ions' part from the harmonic modes at Γ. One soft mode can dominate that part in a cell.", "known_error": "These weren't themselves checked against measurements. In 356 oxide cells both constants were a median 2% above those of a method in VASP, whose static constant erred by about 25% against measured oxides. That one was 1.6 to 1.8 times too high for five of nine films with much La or Zr, and only 0.4 to 0.6 of the four highest measured constants, those of Nb₂O₅, SrTa₂O₆, LaLuO₃ and a bismuth borate.", "electronic_dielectric_constant": 2.29, "static_dielectric_constant": 4.7, "mean_born_charges_e": {"B": 2.12, "Ca": 2.37, "O": -1.61, "Si": 3.2, "Zn": 1.92}}, "notes_on_the_results": {"caution": ["In this cell, as last relaxed in r²SCAN+rVV10 by our DFT code, boron has only two neighbours within 2 Å at 2 of 10 sites. The learned potential's fast quench often leaves such atoms, which a real glass needn't have. In r²SCAN+rVV10, cells with them typically have a harmonic mode at 1,800 to 2,100 cm⁻¹, which cells without them lack."]}, "run_times": ["r²SCAN+rVV10 relaxation, perturbation theory with a field and Allen–Feldman sums in our DFT code (99 atoms): 431 s on 16 vCPUs (AMD EPYC)."]}